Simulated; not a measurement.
{"formula": "Mn2SnO4", "space_group": "Imma", "property": "phonon spectrum", "method": {"name": "harmonic phonons by finite displacements in r²SCAN+U", "program": "The DFT code for the forces and phonopy 4.13 for the interpolation, with our own scripts for the force constants and sums", "known_error": "In our tests of r²SCAN on magnetic insulators, mostly with a U, the highest optical frequency at Γ, without any longitudinal shift, was typically 1% from the measured one and at worst 35% (17 crystals), and the entropy, which lacks the spins' part, up to 22% too low (4)."}, "notes": ["The force constants are from frozen waves at 5 distinct wavevectors, on a superlattice that is at least 12 Å across.", "The LO–TO splitting is from Born charges and ε∞ found by perturbation theory with PBEsol+U, on the crystal as relaxed in PBEsol+U, with a U of 3.9 eV on Mn, so the longitudinal modes and the highest frequency are less sure than the rest.", "The optical frequencies at Γ are without the shift of the longitudinal modes.", "The sums over the modes are given whether or not the crystal survives to each temperature, and leave out anharmonicity, thermal expansion and the spins' part.", "The forces are those of its calculated ferrimagnetic order at 0 K.", "An instability between the calculated wavevectors could be missed, as could a weak one to a uniform strain.", "The Debye temperature is that of a Debye spectrum with the same mean frequency, and can lie far from the usual one, which rests on the sound waves.", "The dispersion's lines are in the reciprocal axes of the conventional cell, and run from Γ up to the wave that doubles the primitive cell. A point with * is interpolated, which is least sure for the lowest branches, and can make a real mode imaginary. At ζ = 0 the longitudinal modes have their shift for that direction.", "Wavevectors q are in the reciprocal axes of the conventional cell.", "The values leave out spin–orbit coupling.", "The remaining notes are on the crystal's structure and ground state.", "In our tests on oxides of divalent Mn or Ni, the gap in r²SCAN with a U was mostly too narrow, by up to 1.8 eV.", "r²SCAN+U can choose the wrong magnetic order, or give one to a crystal that really has none."], "structure": {"cell": {"a": 6.212, "b": 6.318, "c": 8.986}, "sites": [["Mn", "4c", 0.25, 0.25, 0.25], ["Mn", "4e", 0, 0.25, 0.6401], ["Sn", "4a", 0, 0, 0], ["O", "8h", 0, 0.0138, 0.2268], ["O", "8i", 0.2257, 0.25, 0.0011]], "relaxed_in": "r²SCAN+U (U = 1.7 eV on Mn)", "starting_structure": "a calculated one from the Alexandria database"}, "values": {"has_imaginary_modes": false, "highest_frequency_cm-1": 645, "optical_frequencies_at_gamma_cm-1": [88, 104, 108, 150, 156, 163, 170, 173, 175, 180, 188, 261, 265, 274, 288, 292, 320, 321, 325, 343, 351, 357, 370, 372, 374, 413, 431, 436, 456, 466, 468, 474, 483, 518, 526, 546, 582, 601, 619], "highest_longitudinal_frequency_at_gamma_cm-1": 645, "frequencies_at_zone_boundary_cm-1": {"q = (1/2, 0, 1/2)": [64, 69, 102, 114, 120, 138, 145, 147, 160, 171, 175, 185, 195, 220, 241, 261, 270, 283, 305, 312, 323, 330, 338, 354, 372, 372, 384, 426, 428, 440, 451, 471, 478, 479, 496, 496, 533, 548, 550, 572, 619, 626], "q = (0, 1/2, 1/2)": [70, 81, 87, 96, 99, 147, 148, 153, 178, 186, 188, 188, 206, 215, 237, 244, 245, 260, 292, 308, 315, 324, 332, 352, 384, 410, 413, 418, 440, 445, 449, 453, 459, 464, 496, 512, 514, 535, 595, 599, 603, 614], "q = (0, 0, 1)": [71, 94, 95, 119, 141, 148, 148, 156, 166, 168, 192, 194, 197, 208, 217, 244, 254, 275, 277, 290, 342, 344, 364, 370, 372, 382, 389, 424, 439, 443, 445, 467, 473, 478, 479, 518, 548, 565, 567, 573, 588, 627], "q = (1/2, 1/2, 0)": [92, 92, 103, 103, 146, 146, 151, 151, 165, 165, 187, 187, 206, 206, 242, 242, 269, 269, 292, 292, 335, 335, 339, 339, 384, 384, 420, 420, 440, 440, 457, 457, 487, 487, 511, 511, 524, 524, 583, 583, 602, 602]}, "dispersion_cm-1": {"(ζ, 0, 0)": {"ζ = 0": [0, 0, 0, 88, 104, 108, 150, 163, 167, 170, 173, 175, 180, 188, 265, 274, 276, 288, 292, 320, 325, 336, 351, 357, 370, 373, 374, 383, 413, 431, 436, 456, 468, 474, 483, 518, 526, 546, 578, 582, 601, 619], "ζ = 1/2*": [65, 88, 112, 118, 125, 135, 136, 145, 148, 162, 175, 183, 189, 229, 254, 257, 268, 279, 306, 309, 326, 328, 346, 364, 367, 376, 381, 418, 429, 436, 446, 468, 479, 487, 491, 503, 532, 547, 573, 581, 593, 622], "ζ = 1": [71, 94, 95, 119, 141, 148, 148, 156, 166, 168, 192, 194, 197, 208, 217, 244, 254, 275, 277, 290, 342, 344, 364, 370, 372, 382, 389, 424, 439, 443, 445, 467, 473, 478, 479, 518, 548, 565, 567, 573, 588, 627]}, "(0, ζ, 0)": {"ζ = 0": [0, 0, 0, 88, 104, 108, 150, 156, 163, 170, 173, 175, 180, 188, 261, 265, 274, 288, 292, 320, 321, 325, 343, 351, 357, 370, 374, 413, 431, 435, 456, 466, 468, 474, 483, 518, 526, 526, 582, 591, 601, 619], "ζ = 1/2*": [64, 92, 94, 102, 110, 148, 150, 151, 164, 167, 182, 191, 215, 217, 231, 248, 248, 264, 297, 300, 307, 340, 340, 354, 367, 402, 418, 424, 435, 439, 450, 460, 460, 465, 491, 514, 533, 544, 590, 591, 604, 604], "ζ = 1": [71, 94, 95, 119, 141, 148, 148, 156, 166, 168, 192, 194, 197, 208, 217, 244, 254, 275, 277, 290, 342, 344, 364, 370, 372, 382, 389, 424, 439, 443, 445, 467, 473, 478, 479, 518, 548, 565, 567, 573, 588, 627]}, "(0, 0, ζ)": {"ζ = 0": [0, 0, 0, 88, 104, 108, 150, 156, 165, 170, 173, 175, 183, 188, 261, 265, 274, 292, 297, 320, 321, 341, 343, 351, 357, 373, 374, 413, 431, 433, 436, 462, 466, 468, 474, 483, 518, 546, 570, 582, 619, 645], "ζ = 1/2*": [52, 64, 86, 105, 119, 119, 151, 151, 161, 173, 174, 179, 180, 208, 247, 259, 274, 277, 282, 320, 332, 334, 351, 364, 367, 375, 377, 419, 431, 442, 453, 459, 466, 474, 478, 501, 529, 544, 568, 578, 616, 636], "ζ = 1": [71, 94, 95, 119, 141, 148, 148, 156, 166, 168, 192, 194, 197, 208, 217, 244, 254, 275, 277, 290, 342, 344, 364, 370, 372, 382, 389, 424, 439, 443, 445, 467, 473, 478, 479, 518, 548, 565, 567, 573, 588, 627]}}, "density_of_states": {"bin_width_cm-1": 40, "percent_of_modes": [0, 2, 9, 9, 9, 5, 7, 6, 8, 7, 7, 10, 7, 4, 5, 4, 0]}, "mean_frequency_cm-1": 328, "mean_frequency_by_element_cm-1": {"Mn": 196, "Sn": 206, "O": 424}, "debye_temperature_of_the_mean_frequency_K": 629, "widest_gap_cm-1": 0, "zero_point_energy_meV_per_atom": 61.0, "vibrational_free_energy_meV_per_atom": {"50 K": 61, "100 K": 59, "200 K": 50, "298 K": 33, "600 K": -56, "1000 K": -231}, "vibrational_entropy_J_per_K_mol_atoms": {"50 K": 1.2, "100 K": 4.7, "200 K": 13.0, "298 K": 20.1, "600 K": 35.5, "1000 K": 47.8}, "isochoric_heat_capacity_J_per_K_mol_atoms": {"50 K": 2.8, "100 K": 8.0, "200 K": 15.9, "298 K": 19.8, "600 K": 23.4, "1000 K": 24.4}, "isochoric_specific_heat_at_298_K_J_per_g_K": 0.475, "mean_on_site_force_constant_N_per_m": {"Mn": 149, "Sn": 412, "O": 184}, "rms_displacement_along_one_axis_at_298_K_Å": {"Mn": 0.082, "Sn": 0.064, "O": 0.079}, "rms_displacement_along_one_axis_at_0_K_Å": {"Mn": 0.044, "Sn": 0.031, "O": 0.054}, "rms_displacement_by_axis_at_298_K_Å": {"Mn": {"a": 0.083, "b": 0.08, "c": 0.081}, "Sn": {"a": 0.071, "b": 0.057, "c": 0.064}, "O": {"a": 0.082, "b": 0.076, "c": 0.078}}}, "ground_state": {"method": "r²SCAN+U", "program": "dft", "energy_above_hull_meV_per_atom": 0, "magnetic_order": "ferrimagnetic"}, "notes_on_the_results": {"notes": ["The zone's boundary is listed only where a wave doubles the cell. The softest mode there has 53% of its kinetic energy on Sn, 28% on Mn and 19% on O.", "The spectrum has no gap wider than 6 cm⁻¹."]}, "run_times": {"this_property": ["r²SCAN+U single point, 65 runs (spin-polarised): from 17 s (14 atoms, 384 k-points) to 4.1 min (28 atoms, 192 k-points) on 16 vCPUs, summing to 1.7 h.", "PBEsol+U single point, 5 runs (14 atoms, spin-polarised): from 7 s (3×3×3 k-mesh, light settings) to 24 s (6×6×6 k-mesh) on 4 vCPUs (AMD EPYC), summing to 65 s.", "PBEsol+U search for the lowest filling of the orbitals, 2 runs (14 atoms, 16 k-points, spin-polarised, light settings): 5 to 6 s each on 4 vCPUs (AMD EPYC).", "PBEsol+U relaxation (14 atoms, 5×5×5 k-mesh, spin-polarised, 5 steps): 12 s on 16 vCPUs (AMD EPYC).", "PBEsol+U single point with band energies (14 atoms, 6×6×6 k-mesh, bands at 153 k-points, spin-polarised): 17 s on 16 vCPUs (AMD EPYC).", "PBEsol+U single point with band energies (14 atoms, 6×6×6 k-mesh, bands at 4 k-points, spin-polarised): 17 s on 4 vCPUs (AMD EPYC).", "PBEsol+U DFPT permittivity and Born charges with their ground state (14 atoms, 6×6×6 k-mesh, further k-points of its own for the field's response, spin-polarised): 4.8 min on 16 vCPUs (Intel Xeon).", "phonopy, phonon spectrum and thermal properties from given force constants (14 atoms): 7 s on 4 vCPUs (AMD EPYC).", "phonopy, phonon density of states from given force constants (14 atoms): 4 s on 4 vCPUs (AMD EPYC).", "phonopy, phonon dispersion from given force constants (14 atoms): 2 s on 4 vCPUs (AMD EPYC).", "Together these used 29 vCPU-hours."]}}